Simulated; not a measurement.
{"material": "amorphous Ca₄₀Al₃₇Si₂₃ oxide", "nominal_atomic_percent": {"Al": 15.32, "Ca": 16.56, "O": 58.59, "Si": 9.52}, "how_its_cells_were_made": "The learned potential PET-MAD-S 1.6 cooled 6 melts of about 102 atoms (starting temperature 3600 to 3900 K) at 80 to 86 K/ps, with its pressure corrected to DFT's, to 45% of their starting temperature, and then to 300 K in a few ps. VASP, in r²SCAN+rVV10 without spin, then relaxed each glass's atoms and volume at 0 K. Springs kept the hot anions from pairing. So fast a quench leaves more disorder than a real glass has, and the composition may really crystallise or unmix.", "cell": "Number 4 of 6. One cell's values scatter about the glass's.", "atoms_in_the_cell": {"Al": 14, "Ca": 16, "O": 57, "Si": 10}, "structure": {"method": "A learned potential's quench, last relaxed in r²SCAN+rVV10 by our DFT code.", "cubic_cell_side_angstrom": 10.822, "positions_angstrom": {"Al": [[5.51, 7.96, 5.62], [5.24, 0.42, 10.4], [5.51, 0.97, 2.84], [8.33, 1.1, 7.61], [0.86, 6.08, 10.07], [2.66, 10.24, 9.06], [4.28, 3.97, 2.65], [7.41, 2.88, 9.86], [1.15, 5.16, 2.16], [2.34, 8.84, 6.55], [2.37, 10.09, 1.23], [0.13, 7.88, 1.07], [6.42, 5.51, 4.3], [2.73, 4.82, 8.48]], "Ca": [[0.47, 8.86, 4.15], [3.41, 5.95, 5.5], [5.61, 8.49, 1.4], [7.93, 0.21, 1.08], [8.46, 6.89, 10.24], [8.5, 2.31, 4.6], [10.47, 9.49, 8.69], [1.95, 2.33, 3.94], [8.61, 4.78, 2.44], [0.48, 3.0, 7.32], [5.44, 0.14, 6.56], [2.84, 3.05, 0.29], [8.2, 7.46, 6.41], [4.51, 7.58, 8.75], [7.91, 10.28, 4.51], [6.08, 4.25, 7.36]], "O": [[4.93, 4.23, 1.05], [5.6, 9.97, 9.06], [1.17, 0.26, 9.43], [9.16, 8.19, 4.38], [1.68, 0.95, 1.1], [0.72, 9.79, 6.53], [10.06, 7.53, 7.59], [10.38, 5.43, 6.11], [4.76, 8.05, 4.02], [10.19, 0.17, 4.62], [6.73, 9.09, 5.94], [1.18, 6.47, 1.05], [10.74, 7.7, 10.16], [7.45, 1.05, 6.13], [4.95, 10.7, 4.21], [7.24, 1.22, 3.09], [2.55, 3.06, 8.27], [7.54, 9.13, 2.55], [0.94, 9.2, 1.8], [2.62, 9.51, 4.84], [4.08, 8.21, 6.57], [8.15, 2.73, 8.27], [9.96, 0.22, 0.18], [8.65, 3.14, 0.3], [10.2, 5.03, 10.0], [4.96, 2.36, 7.3], [1.18, 5.76, 8.15], [4.08, 5.47, 7.68], [10.7, 4.08, 1.56], [6.33, 4.32, 9.65], [8.21, 10.29, 8.38], [7.31, 5.58, 0.84], [1.36, 1.51, 5.86], [10.06, 1.07, 7.18], [0.36, 2.56, 10.3], [7.5, 9.04, 10.66], [1.47, 7.3, 6.01], [2.31, 8.7, 8.35], [4.78, 5.05, 3.88], [2.34, 5.03, 10.16], [7.35, 6.62, 3.31], [2.51, 4.1, 2.4], [3.52, 9.5, 2.37], [10.49, 3.43, 4.33], [3.34, 0.4, 7.75], [9.43, 7.35, 1.84], [7.51, 4.2, 4.38], [6.16, 6.31, 5.86], [0.58, 5.85, 3.66], [5.49, 0.08, 1.3], [1.82, 4.31, 5.49], [7.1, 7.8, 8.45], [6.74, 1.34, 10.23], [4.29, 2.24, 2.94], [4.08, 1.68, 9.81], [3.41, 9.94, 10.61], [5.17, 6.66, 10.69]], "Si": [[0.2, 0.41, 5.99], [5.88, 5.24, 0.17], [0.5, 0.95, 10.74], [0.37, 6.59, 6.99], [7.12, 9.3, 9.1], [8.37, 7.84, 3.01], [0.4, 4.75, 4.85], [3.74, 1.92, 8.22], [3.93, 9.45, 3.9], [10.15, 3.69, 0.09]]}}, "density": {"method": "The volume that VASP's r²SCAN+rVV10 gave after the learned potential's quench.", "known_error": "It was 4% from the measured density (root mean square) in 45 oxide glasses and dense films.", "g_per_cm3": 2.9}, "thermal_conductivity": {"method": "Calculated by the harmonic theory of Allen and Feldman, in r²SCAN+rVV10 without spin, by our plane-wave PAW DFT code. That relaxed the cell's atoms again at its volume, to 0.003 eV/Å, and found its force constants by perturbation theory, at 500 eV and Γ. They were interpolated to 4×4×4 wavevectors, with the long-ranged forces of the Born charges. A mode's diffusivity sums its couplings to the others by the heat flux, and we gave that sum's delta function a Gaussian's standard deviation of 1.3 meV, which is four spacings of the lower half of the modes. The modes have Bose–Einstein statistics, and the structure is frozen at every temperature. Anharmonicity, the long free paths of sound waves, any electrons' heat and a film's interfaces are left out.", "known_error": "It usually reads low, and it failed its check on films. For about 55 bulk oxide glasses at room temperature, it gave a median 0.8 of the measured value, and 0.65 to 1.1 for eight in ten. About a quarter of those were measured as diffusivities, which we multiplied by our own heat capacities. For 19 oxide and nitride films the median was 0.8 too, but that range was 0.5 to 1.6, and it predicted the changes between one laboratory's films no better than assuming none. In–Zn and In–Ga–Zn oxides read 0.45 to 0.75, and no oxide of Hf or Zr could be checked. Other temperatures are nearly unchecked, and the cold values can be much lower still, as Si₃N₄'s was at 100 K.", "at_300_k_w_per_m_k": 0.961, "along_x_y_and_z_at_300_k_w_per_m_k": [0.996, 0.961, 0.926], "by_temperature_w_per_m_k": {"100 K": 0.491, "150 K": 0.685, "200 K": 0.813, "250 K": 0.9, "300 K": 0.961, "400 K": 1.04, "500 K": 1.08, "600 K": 1.11}}, "dielectric_response": {"method": "Perturbation theory in r²SCAN+rVV10 by our DFT code, on a shifted 2×2×2 mesh, with the ions' part from the harmonic modes at Γ. One soft mode can dominate that part in a cell.", "known_error": "These weren't themselves checked against measurements. In 356 oxide cells both constants were a median 2% above those of a method in VASP, whose static constant erred by about 25% against measured oxides. That one was 1.6 to 1.8 times too high for five of nine films with much La or Zr, and only 0.4 to 0.6 of the four highest measured constants, those of Nb₂O₅, SrTa₂O₆, LaLuO₃ and a bismuth borate.", "electronic_dielectric_constant": 2.76, "static_dielectric_constant": 11.8, "mean_born_charges_e": {"Al": 2.61, "Ca": 2.36, "O": -1.82, "Si": 2.97}}, "run_times": ["r²SCAN+rVV10 relaxation, perturbation theory with a field and Allen–Feldman sums in our DFT code (97 atoms): 303 s on 16 vCPUs (AMD EPYC)."]}